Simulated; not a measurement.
{"subject": "Diffusion of W in place of Ti, with one Ti vacancy, along the Σ5 (310)[001] symmetric tilt boundary of TiN (rock salt)", "series": ["Vacancies, alone or with a guest, diffusing along the Σ5 (310)[001] symmetric tilt boundary of TiN (rock salt), in which the moving element changes", "Diffusion of W in place of Ti, with one Ti vacancy, along grain boundaries of TiN (rock salt), in which the boundary changes"], "method": "Plane-wave PAW r²SCAN, at a cutoff of 510 eV, with no spin–orbit coupling, zero-point energy, tunnelling or entropy. The periodic cell has 152 sites and one defect, 7.9 Å from its images. Its size is fixed, as are the atoms at its second boundary, 13.4 Å away. The perfect crystal's cell has 128 sites, and meshes that are about as dense. A learned potential proposed the defect's forms and the hops between them, some of several atoms at once, within about 4.5 Å of the boundary. An optimiser of ours then relaxed on r²SCAN's forces the forms that might be lowest, and the forms and saddles of the lowest routes, aiming at 0.03 eV/Å, on 6 k-points and with a Gaussian smearing of 0.25 eV. Those runs had no spin. It passed by those of the host's hops that the potential, corrected by the case's DFT results, put about 0.3 eV or more under their route's top. For some lesser hop it found only a path that stays under the route's top, and no saddle. Hops in which atoms pass from site to site in a ring round the cell were left out. Each relaxed hop was traced from end to end, in steps that move no atom by more than about 1 Å, so a short one may have no points but its ends and its top. No frequencies were calculated. Each energy is a single point on 36 k-points, with a search for lower electronic states, extrapolated from a smearing of 0.15 eV. There the program solves a few k-points and interpolates to the rest, and the search's trials take a coarser mesh. The other methods are such single points on r²SCAN's deciding structures, on 36 k-points, scaled to their own volume of TiN: PBEsol (480 eV, lengths × 0.9931) and RPBE (480 eV, lengths × 1.01). Lengths, charges and moments are r²SCAN's. A route is a chain of hops that carries W on without end, at least partly along the named direction, and its migration barrier is its highest point over that defect's lowest form. A guest and its vacancy or extra atom travel together, within about half the cell's width, so routes on which they part are left out. Of the host's atoms only Ti was sent from site to site, so forms and routes with antisites weren't sought, though any that turned up count. They could raise or lower the barrier. Each migration barrier counts from the lowest state in its own cell, so where the boundary binds the mover it can have a higher one than the crystal and still carry more.", "known_errors": "In random cases without a gap, a second search, twice as hard and on another potential, changed the easiest direction's value by 0.03 eV on average (2% of the mean value), and by over 0.1 eV in 4 of 32, and the other direction's by 0.02 eV on average (1% of the mean value), and by over 0.1 eV in 3 of 32. In tests, mostly of metals' grain boundaries, a new search in a cell of about twice the area changed the easiest direction's value by 0.15 eV on average (8% of the mean value), and by over 0.1 eV in 7 of 12, and the other direction's by 0.13 eV on average (6% of the mean value), and by over 0.1 eV in 3 of 11. One ordered boundary or interface at 0 K isn't a real one, which is more disordered and has many routes.", "lab_check": "Too few measurements could be compared to pass or fail our migration barriers in conducting compounds. The mean error of r²SCAN was 1.56 eV for 3 loosely measured activation energies of guests in films of TiN (205% of their size, with all of ours too high). Such measurements disagree widely, and a film may have open gaps between its grains.", "clean_boundary": {"method": "r²SCAN", "crystal": "rock salt", "sigma": 5, "disorientation_deg": 36.87, "energy_J_m2": 1.994, "excess_volume_A": 0.64, "work_of_separation_J_m2": 2.0, "roomiest_hole_radius_A": 2.1, "roomiest_hole_radius_in_the_bulk_A": 1.83, "repeat_in_coincidence_cells": 1, "found_by": "A search of 609 trials on interatomic potentials, ranked by the learned PET-MAD, varied the grains' slide, the boundary's number of atoms and its repeat, at the crystal's composition. r²SCAN relaxed the lowest candidates, and this is the lowest of those that ended soundly, or the simplest that ties with it. Another form lies within 3% of its energy."}, "in_the_perfect_crystal": [{"defect": "W in place of Ti, with one Ti vacancy", "searched": {"PET-MAD": {"starts": 20, "forms": 4, "paths": 11}, "r²SCAN": {"forms": 2, "paths": 1}}, "forms": [{"form": "A", "W": {"neighbours_A": {"N": [2.07, 2.07, 2.14, 2.14, 2.18, 2.18]}, "next_atom_beyond_those_A": 2.9, "Voronoi_volume_A3": 9.7, "from_the_nearest_Ti_site_A": 0.09, "Bader_charge_e": 1.89}, "emptiest_Ti_site_before_it_was_emptied": {"neighbours_A": {"N": [2.12, 2.12, 2.12, 2.12, 2.12, 2.12]}, "next_atom_beyond_those_A": 2.99, "Voronoi_volume_A3": 9.5}, "nearest_atom_to_that_site_now_A": 2.14, "W_to_that_A": 2.9, "over_the_lowest_form_eV": {"r²SCAN": 0.0}}, {"form": "B", "W": {"neighbours_A": {"N": [2.13, 2.14, 2.14, 2.14, 2.14, 2.15]}, "next_atom_beyond_those_A": 2.9, "Voronoi_volume_A3": 9.8, "from_the_nearest_Ti_site_A": 0.09, "Bader_charge_e": 1.75}, "emptiest_Ti_site_before_it_was_emptied": {"neighbours_A": {"N": [2.12, 2.12, 2.12, 2.12, 2.12, 2.12]}, "next_atom_beyond_those_A": 2.99, "Voronoi_volume_A3": 9.5}, "nearest_atom_to_that_site_now_A": 2.17, "W_to_that_A": 4.32, "over_the_lowest_form_eV": {"r²SCAN": 0.07}}], "main_hops": [{"hop": 1, "between_forms": ["A", "A"], "atoms_that_move_A": [["W", 2.81]], "W_at_the_top": {"neighbours_A": {"N": [1.89, 1.89, 2.09, 2.09]}, "next_atom_beyond_those_A": 2.49, "Voronoi_volume_A3": 10.7, "Bader_charge_e": 1.84}, "top_over_its_two_ends_eV": {"r²SCAN": [4.42, 4.42]}, "top_over_the_lowest_form_eV": {"r²SCAN": 4.42}}], "lowest_route_in_any_direction": {"hops_in_a_repeat": 4, "repeat_A": 3.0, "highest_hop": 1, "migration_barrier_eV": {"r²SCAN": 4.42, "PBEsol": 4.69, "RPBE": 4.12}}}], "at_the_boundary": [{"defect": "W in place of Ti, with one Ti vacancy", "searched": {"PET-MAD": {"starts": 112, "forms": 113, "paths": 657}, "r²SCAN": {"forms": 26, "paths": 20, "further_tops_looked_at": 13}}, "forms": [{"form": "A", "W": {"height_A": 0.56, "neighbours_A": {"N": [2.1, 2.13, 2.14, 2.14, 2.34]}, "next_atom_beyond_those_A": 2.8, "Voronoi_volume_A3": 11.6, "from_the_nearest_Ti_site_A": 0.34, "Bader_charge_e": 1.23}, "emptiest_Ti_site_before_it_was_emptied": {"height_A": 2.15, "neighbours_A": {"N": [1.97, 2.09, 2.1, 2.12, 2.12]}, "next_atom_beyond_those_A": 2.86, "Voronoi_volume_A3": 10.8}, "nearest_atom_to_that_site_now_A": 2.01, "W_to_that_A": 4.48, "over_the_lowest_form_eV": {"r²SCAN": 0.0}}, {"form": "B", "W": {"height_A": 1.32, "neighbours_A": {"N": [1.98, 2.1, 2.13, 2.19, 2.2, 2.3]}, "next_atom_beyond_those_A": 2.89, "Voronoi_volume_A3": 10.0, "from_the_nearest_Ti_site_A": 0.26, "Bader_charge_e": 1.99}, "emptiest_Ti_site_before_it_was_emptied": {"height_A": 2.15, "neighbours_A": {"N": [1.97, 2.09, 2.1, 2.12, 2.12]}, "next_atom_beyond_those_A": 2.86, "Voronoi_volume_A3": 10.8}, "nearest_atom_to_that_site_now_A": 1.99, "W_to_that_A": 2.84, "over_the_lowest_form_eV": {"r²SCAN": 0.58}}, {"form": "C", "W": {"height_A": 0.66, "neighbours_A": {"N": [2.04, 2.14, 2.14, 2.14, 2.37]}, "next_atom_beyond_those_A": 2.76, "Voronoi_volume_A3": 11.7, "from_the_nearest_Ti_site_A": 0.17, "Bader_charge_e": 1.43}, "emptiest_Ti_site_before_it_was_emptied": {"height_A": 3.29, "neighbours_A": {"N": [2.12, 2.12, 2.12, 2.13, 2.14, 2.25]}, "next_atom_beyond_those_A": 2.86, "Voronoi_volume_A3": 9.8}, "nearest_atom_to_that_site_now_A": 2.13, "W_to_that_A": 2.84, "over_the_lowest_form_eV": {"r²SCAN": 0.92}}, {"form": "D", "W": {"height_A": 2.11, "neighbours_A": {"N": [1.96, 2.06, 2.07, 2.15, 2.28]}, "next_atom_beyond_those_A": 2.78, "Voronoi_volume_A3": 10.8, "from_the_nearest_Ti_site_A": 0.18, "Bader_charge_e": 1.53}, "emptiest_Ti_site_before_it_was_emptied": {"height_A": 1.06, "neighbours_A": {"N": [2.05, 2.05, 2.12, 2.12, 2.24, 2.4]}, "next_atom_beyond_those_A": 2.94, "Voronoi_volume_A3": 10.3}, "nearest_atom_to_that_site_now_A": 2.05, "W_to_that_A": 2.76, "over_the_lowest_form_eV": {"r²SCAN": 1.5}}, {"form": "E", "W": {"height_A": 2.15, "neighbours_A": {"N": [1.97, 1.98, 2.04, 2.21]}, "next_atom_beyond_those_A": 2.61, "Voronoi_volume_A3": 11.4, "from_the_nearest_Ti_site_A": 1.25, "Bader_charge_e": 1.72, "moment_muB": 0.6}, "emptiest_Ti_site_before_it_was_emptied": {"height_A": 0.69, "neighbours_A": {"N": [2.04, 2.08, 2.12, 2.12, 2.29]}, "next_atom_beyond_those_A": 2.88, "Voronoi_volume_A3": 11.5}, "nearest_atom_to_that_site_now_A": 1.78, "W_to_that_A": 1.78, "over_the_lowest_form_eV": {"r²SCAN": 3.19}}], "main_hops": [{"hop": 1, "between_forms": ["C", "E"], "atoms_that_move_A": [["W", 1.72]], "W_at_the_top": {"height_A": 1.79, "neighbours_A": {"N": [1.95, 1.97, 2.09, 2.19]}, "next_atom_beyond_those_A": 2.58, "Voronoi_volume_A3": 11.7, "Bader_charge_e": 1.75, "moment_muB": 0.33}, "top_over_its_two_ends_eV": {"r²SCAN": [2.51, 0.25]}, "top_over_the_lowest_form_eV": {"r²SCAN": 3.43}}, {"hop": 2, "between_forms": ["B", "D"], "atoms_that_move_A": [["W", 2.66]], "W_at_the_top": {"height_A": 1.63, "neighbours_A": {"N": [1.97, 1.98]}, "next_atom_beyond_those_A": 2.39, "Voronoi_volume_A3": 13.7, "Bader_charge_e": 0.94, "moment_muB": 0.57}, "top_over_its_two_ends_eV": {"r²SCAN": [3.12, 2.19]}, "top_over_the_lowest_form_eV": {"r²SCAN": 3.69}}], "lowest_route_along_[001]": {"hops_in_a_repeat": 8, "repeat_A": {"[001]": 4.23, "[1-30]": 0.0}, "highest_hop": 2, "migration_barrier_eV": {"r²SCAN": 3.69, "PBEsol": 3.98, "RPBE": 3.42}}, "lowest_route_along_[1-30]": {"hops_in_a_repeat": 40, "repeat_A": {"[001]": 0.0, "[1-30]": 6.69}, "highest_hop": 1, "migration_barrier_eV": {"r²SCAN": 3.43, "PBEsol": 3.48, "RPBE": 3.03}}}], "result": {"in the perfect crystal": {"migration_barrier_eV": {"r²SCAN": 4.42, "PBEsol": 4.69, "RPBE": 4.12}}, "along [001]": {"migration_barrier_eV": {"r²SCAN": 3.69, "PBEsol": 3.98, "RPBE": 3.42}}, "along [1-30]": {"migration_barrier_eV": {"r²SCAN": 3.43, "PBEsol": 3.48, "RPBE": 3.03}}, "segregation_energy_eV_negative_if_bound": {"r²SCAN": -1.18, "PBEsol": -0.98, "RPBE": -0.96}, "easiest_top_over_the_lowest_state_in_the_perfect_crystal_eV": {"r²SCAN": 2.25, "PBEsol": 2.5, "RPBE": 2.07}, "easiest_direction_less_the_perfect_crystal_eV": {"r²SCAN": -0.98, "PBEsol": -1.21, "RPBE": -1.09}, "agreement": "The methods agree on the sign. In r²SCAN, PBEsol and RPBE the migration barrier is lower along the boundary. They span 0.23 eV, or 19% of the largest.", "with_the_segregation_energy_counted": {"about": "That difference plus the segregation energy is the change in the activation energy of the flux that this defect carries, while it's dilute and in equilibrium with the perfect crystal. A strongly bound one soon fills its sites, and then gains less. Another defect may carry more.", "easiest_direction_less_the_perfect_crystal_eV": {"r²SCAN": -2.17, "PBEsol": -2.19, "RPBE": -2.05}, "agreement": "The methods agree on the sign. In r²SCAN, PBEsol and RPBE that flux has a lower activation energy along the boundary. They span 0.14 eV, or 6% of the largest."}, "log10_rates": {"about": "The common logarithm of (kT/h) exp(−E/kT), per second, with that migration barrier as E. The prefactor is assumed, and entropies and correlation are left out, so it may be off by a few powers of ten. It's for a defect that is already there.", "at_100_C": {"easiest direction": {"r²SCAN": -33.4, "PBEsol": -34.1, "RPBE": -28.0, "spread": 6.1}, "perfect crystal": {"r²SCAN": -46.8, "PBEsol": -50.5, "RPBE": -42.8, "spread": 7.7}}, "at_400_C": {"easiest direction": {"r²SCAN": -12.5, "PBEsol": -12.9, "RPBE": -9.5, "spread": 3.4}, "perfect crystal": {"r²SCAN": -19.9, "PBEsol": -22.0, "RPBE": -17.7, "spread": 4.3}}}}, "structures": {"of": "W in place of Ti, with one Ti vacancy, at the boundary, relaxed in r²SCAN", "cell_A": [[4.2322, 6.6917, 0.0], [-4.2322, 6.6917, 0.0], [0.0, 0.0, 26.7021]], "boundary_at_z_A": 13.35, "symbols": "N N N N N N N N Ti Ti Ti Ti Ti Ti Ti Ti N N N N N N N N N N N N N N N N N N N N N N N N N N N N N N N N N N N N N N N N N N N N N N N N N N N N N N N N N N N N N N N N N N N N Ti Ti Ti Ti Ti Ti Ti Ti Ti Ti Ti Ti Ti Ti Ti Ti Ti Ti Ti Ti Ti Ti Ti Ti Ti Ti Ti Ti Ti Ti Ti Ti Ti Ti Ti Ti Ti Ti Ti Ti Ti Ti Ti Ti Ti Ti Ti Ti Ti Ti Ti Ti Ti Ti Ti Ti Ti Ti Ti Ti Ti Ti Ti Ti Ti Ti W", "lowest_form_A": [[2.12, 6.31, 0.65], [0.0, 4.24, 1.18], [0.0, 0.9, 25.52], [2.12, 2.97, 26.06], [2.12, 13.0, 0.65], [0.0, 10.93, 1.18], [0.0, 7.59, 25.52], [2.12, 9.66, 26.06], [0.0, 6.26, 0.69], [2.12, 4.11, 1.06], [2.12, 0.76, 25.64], [0.0, 2.92, 26.01], [0.0, 12.96, 0.69], [2.12, 10.8, 1.06], [2.12, 7.46, 25.64], [0.0, 9.61, 26.01], [2.12, 2.36, 2.13], [0.0, 0.34, 2.59], [2.12, 5.03, 3.3], [0.0, 3.03, 4.03], [2.12, 1.01, 4.67], [-0.0, 5.69, 5.32], [2.12, 3.71, 6.05], [-0.0, 1.7, 6.69], [2.12, 6.38, 7.36], [-0.0, 4.38, 8.04], [2.12, 2.38, 8.72], [-0.0, 0.38, 9.32], [2.11, 5.08, 10.11], [-0.0, 3.07, 10.7], [2.06, 1.01, 11.23], [-0.0, 5.72, 12.22], [2.13, 3.67, 12.71], [2.12, 0.38, 13.96], [-0.0, 2.41, 14.61], [2.12, 4.32, 15.45], [-0.0, 6.36, 15.87], [2.12, 1.66, 16.62], [-0.0, 3.65, 17.36], [2.11, 5.69, 17.98], [-0.0, 1.0, 18.65], [2.12, 2.99, 19.36], [-0.0, 5.01, 20.01], [2.11, 0.33, 20.66], [-0.0, 2.32, 21.37], [2.11, 4.33, 22.04], [-0.0, 6.36, 22.67], [2.12, 1.66, 23.4], [-0.0, 3.67, 24.11], [2.12, 5.7, 24.58], [2.12, 9.05, 2.13], [0.0, 7.03, 2.59], [2.11, 11.72, 3.3], [-0.0, 9.72, 4.04], [2.11, 7.7, 4.67], [0.0, 12.38, 5.34], [2.12, 10.4, 6.05], [-0.0, 8.39, 6.7], [2.12, 13.07, 7.36], [-0.0, 11.07, 8.05], [2.11, 9.07, 8.72], [-0.0, 7.02, 9.29], [2.12, 11.77, 10.11], [-0.0, 9.82, 10.76], [2.17, 7.7, 11.23], [-0.0, 12.51, 12.16], [2.1, 10.36, 12.71], [2.1, 7.07, 13.96], [-0.0, 9.12, 14.46], [2.11, 11.02, 15.45], [-0.0, 13.04, 15.9], [2.1, 8.36, 16.62], [-0.0, 10.35, 17.35], [2.12, 12.38, 17.98], [-0.0, 7.7, 18.65], [2.11, 9.68, 19.36], [-0.0, 11.7, 20.02], [2.12, 7.03, 20.66], [-0.0, 9.02, 21.36], [2.12, 11.02, 22.04], [-0.0, 13.05, 22.67], [2.12, 8.36, 23.4], [-0.0, 10.36, 24.11], [2.12, 12.39, 24.58], [0.0, 2.4, 2.17], [2.11, 0.35, 2.57], [0.0, 5.04, 3.32], [2.12, 3.04, 4.07], [-0.0, 0.98, 4.66], [2.11, 5.72, 5.38], [-0.0, 3.68, 6.0], [2.13, 1.7, 6.71], [-0.0, 6.36, 7.3], [2.11, 4.38, 8.04], [-0.0, 2.39, 8.72], [2.22, 0.36, 9.35], [-0.0, 5.12, 10.22], [2.13, 2.94, 10.78], [-0.0, 1.03, 11.24], [2.06, 5.98, 12.14], [-0.0, 0.42, 13.98], [2.1, 2.54, 14.39], [-0.0, 4.33, 15.48], [2.12, 6.33, 15.88], [-0.0, 1.66, 16.6], [2.11, 3.65, 17.39], [-0.0, 5.72, 17.96], [2.12, 0.97, 18.69], [-0.0, 3.01, 19.33], [2.12, 5.01, 20.01], [-0.0, 0.31, 20.69], [2.11, 2.35, 21.33], [-0.0, 4.3, 22.05], [2.12, 6.38, 22.64], [-0.0, 1.67, 23.4], [2.12, 3.68, 24.12], [0.0, 5.73, 24.54], [-0.0, 9.09, 2.17], [2.12, 7.04, 2.57], [0.0, 11.73, 3.32], [2.11, 9.74, 4.07], [0.0, 7.68, 4.65], [2.12, 12.41, 5.38], [-0.0, 10.38, 6.02], [2.1, 8.39, 6.71], [-0.0, 13.08, 7.37], [2.12, 11.07, 8.04], [0.0, 9.08, 8.81], [2.01, 7.05, 9.35], [-0.0, 11.82, 10.08], [2.1, 9.64, 10.78], [2.17, 12.67, 12.14], [0.0, 10.47, 12.61], [-0.0, 7.05, 13.92], [2.13, 9.23, 14.4], [-0.0, 10.99, 15.49], [2.11, 13.03, 15.88], [-0.0, 8.33, 16.6], [2.12, 10.34, 17.39], [-0.0, 12.4, 17.97], [2.11, 7.66, 18.69], [-0.0, 9.71, 19.31], [2.12, 11.7, 20.01], [-0.0, 7.01, 20.69], [2.12, 9.04, 21.33], [-0.0, 10.99, 22.05], [2.12, 13.07, 22.64], [-0.0, 8.36, 23.4], [2.12, 10.38, 24.12], [0.0, 12.42, 24.54], [-0.0, 3.45, 12.79]], "top_of_the_easiest_route_A": [[2.12, 6.31, 0.65], [0.0, 4.24, 1.18], [0.0, 0.9, 25.52], [2.12, 2.97, 26.06], [2.12, 13.0, 0.65], [0.0, 10.93, 1.18], [0.0, 7.59, 25.52], [2.12, 9.66, 26.06], [0.0, 6.26, 0.69], [2.12, 4.11, 1.06], [2.12, 0.76, 25.64], [0.0, 2.92, 26.01], [0.0, 12.96, 0.69], [2.12, 10.8, 1.06], [2.12, 7.46, 25.64], [0.0, 9.61, 26.01], [2.12, 2.34, 2.1], [0.0, 0.31, 2.58], [2.12, 4.99, 3.28], [0.0, 2.99, 3.99], [2.12, 0.97, 4.65], [0.0, 5.65, 5.31], [2.11, 3.66, 6.02], [0.0, 1.62, 6.64], [2.11, 6.32, 7.32], [0.0, 4.28, 7.93], [2.14, 2.3, 8.66], [0.0, 0.27, 9.33], [1.98, 4.96, 10.16], [0.01, 2.83, 10.57], [2.14, 0.94, 11.23], [0.01, 6.14, 12.54], [2.04, 3.8, 12.63], [2.1, 0.52, 14.04], [0.0, 2.45, 14.67], [2.1, 4.41, 15.43], [0.0, 6.44, 15.95], [2.12, 1.73, 16.7], [0.0, 3.74, 17.37], [2.11, 5.74, 18.02], [0.0, 1.05, 18.71], [2.12, 3.04, 19.39], [0.0, 5.05, 20.04], [2.12, 0.37, 20.69], [0.0, 2.36, 21.38], [2.12, 4.36, 22.05], [0.0, 6.38, 22.69], [2.12, 1.68, 23.42], [0.0, 3.68, 24.12], [2.12, 5.71, 24.6], [2.11, 9.03, 2.1], [0.0, 7.0, 2.58], [2.12, 11.68, 3.28], [0.0, 9.69, 4.02], [2.11, 7.66, 4.64], [0.0, 12.34, 5.32], [2.12, 10.34, 6.02], [0.0, 8.33, 6.66], [2.12, 13.0, 7.32], [-0.01, 11.03, 8.02], [2.12, 9.0, 8.67], [0.0, 7.05, 9.28], [2.1, 11.67, 10.03], [0.03, 9.68, 10.75], [2.15, 7.69, 11.24], [0.03, 12.51, 12.23], [2.18, 10.49, 12.64], [2.14, 7.24, 14.08], [-0.0, 9.29, 14.5], [2.14, 11.09, 15.44], [0.0, 13.11, 15.98], [2.12, 8.41, 16.72], [0.0, 10.43, 17.38], [2.12, 12.43, 18.02], [0.0, 7.74, 18.7], [2.12, 9.74, 19.39], [0.0, 11.74, 20.04], [2.12, 7.06, 20.7], [0.0, 9.05, 21.38], [2.12, 11.05, 22.05], [0.0, 13.07, 22.69], [2.12, 8.37, 23.42], [0.0, 10.38, 24.12], [2.12, 12.4, 24.6], [0.0, 2.37, 2.14], [2.12, 0.33, 2.58], [0.0, 5.0, 3.27], [2.11, 3.01, 4.04], [0.0, 0.93, 4.64], [2.12, 5.67, 5.35], [0.0, 3.64, 5.93], [2.14, 1.65, 6.67], [0.0, 6.3, 7.39], [2.02, 4.32, 8.01], [-0.01, 2.34, 8.6], [2.17, 0.17, 9.32], [2.2, 2.89, 10.64], [0.02, 0.92, 11.16], [2.21, 6.08, 12.41], [0.01, 0.51, 14.14], [2.08, 2.7, 14.33], [0.0, 4.33, 15.48], [2.1, 6.44, 15.98], [0.0, 1.72, 16.7], [2.12, 3.69, 17.4], [-0.0, 5.78, 17.99], [2.11, 1.03, 18.74], [0.0, 3.06, 19.34], [2.11, 5.05, 20.04], [0.0, 0.36, 20.72], [2.12, 2.38, 21.36], [0.0, 4.33, 22.08], [2.12, 6.4, 22.65], [0.0, 1.69, 23.42], [2.12, 3.7, 24.13], [0.0, 5.74, 24.55], [0.0, 9.07, 2.15], [2.11, 7.02, 2.58], [0.0, 11.69, 3.28], [2.12, 9.7, 4.04], [0.0, 7.63, 4.63], [2.11, 12.36, 5.34], [-0.01, 10.35, 5.98], [2.1, 8.33, 6.66], [-0.0, 12.99, 7.38], [2.2, 11.0, 8.0], [0.02, 9.09, 8.67], [2.08, 6.92, 9.31], [-0.02, 11.66, 10.05], [2.12, 9.74, 10.74], [0.04, 7.64, 11.14], [2.11, 12.69, 12.4], [-0.03, 10.52, 12.62], [-0.0, 7.3, 14.12], [2.16, 9.42, 14.25], [-0.0, 11.07, 15.5], [2.13, 13.12, 15.98], [0.0, 8.44, 16.71], [2.11, 10.38, 17.39], [0.0, 12.46, 18.0], [2.12, 7.72, 18.74], [0.0, 9.75, 19.35], [2.12, 11.74, 20.04], [0.0, 7.05, 20.72], [2.12, 9.08, 21.36], [0.0, 11.02, 22.07], [2.12, 13.09, 22.65], [0.0, 8.38, 23.42], [2.12, 10.39, 24.13], [0.0, 12.43, 24.55], [0.37, 4.47, 11.56]]}, "run_times": ["search for forms and paths on the learned potential PET-MAD (151 atoms): 4,174 s on 16 vCPUs (AMD EPYC).", "r²SCAN relaxations of forms, paths and saddles in the DFT code, 20 runs (151 atoms): 15 to 177 s each on one H100.", "force constants on the learned potential PET-MAD, from which DFT's optimiser starts, 14 runs (151 atoms): 32 to 326 s each on 8 vCPUs (AMD EPYC, Intel Xeon).", "search for forms and paths on the learned potential PET-MAD, 16 runs (127 to 151 atoms): 3 to 466 s each on 8 vCPUs (AMD EPYC, Intel Xeon).", "r²SCAN single point, with a search for lower electronic states, in the DFT code, 10 runs (127 to 151 atoms): 32 to 69 s each on one H100.", "PBEsol stresses of the perfect crystal, for its lattice, in the DFT code (2 atoms): 5 s on 16 vCPUs (AMD EPYC).", "PBEsol single point, with a search for lower electronic states, in the DFT code, 5 runs (127 to 151 atoms): 21 to 39 s each on one H100.", "RPBE stresses of the perfect crystal, for its lattice, in the DFT code (2 atoms): 5 s on 16 vCPUs (AMD EPYC).", "RPBE single point, with a search for lower electronic states, in the DFT code, 5 runs (127 to 151 atoms): 22 to 38 s each on one H100.", "r²SCAN single point, with a search for lower electronic states, in the DFT code, 2 runs (128 to 152 atoms): 316 to 600 s each on 16 vCPUs (AMD EPYC).", "PBEsol single point, with a search for lower electronic states, in the DFT code, 2 runs (128 to 152 atoms): 151 to 347 s each on 16 vCPUs (AMD EPYC).", "RPBE single point, with a search for lower electronic states, in the DFT code, 2 runs (128 to 152 atoms): 141 to 306 s each on 16 vCPUs (AMD EPYC).", "r²SCAN relaxations of forms, paths and saddles in the DFT code, 3 runs (127 atoms): 694 to 943 s each on 8 vCPUs (AMD EPYC 9755)."]}